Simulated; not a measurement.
{"formula": "RhGa3", "space_group": "P4_2/mnm", "property": "relaxed structure and ground state", "method": {"name": "OFR2", "program": "VASP 6.6.1", "in_general": "The crystal is relaxed with density functional theory in VASP, a plane-wave PAW code, using OFR2, a meta-GGA functional that takes the density's Laplacian in place of the orbitals' kinetic energy, with spin. DFT starts from a learned potential's guess (PET-MAD or PET-OMat) where that lies near the starting structure, and from the starting structure too where the guess goes far. A few collinear magnetic orders are tried wherever a moment survives, and the relaxation keeps the starting symmetry unless such an order lowers it. All this is at 0 K, for perfectly ordered crystals, without zero-point energy, spin–orbit coupling, a Hubbard U or long-range dispersion forces. VASP gives the energies, forces and stresses, and our own optimiser moves the atoms and the cell, with the stress corrected for the finite cutoff. In our tests 14 of 17 magnets with up to four atoms gave a result, for 4 to 38 core-hours each, and most larger ones hadn't after three hours on 16 CPUs. Its stress missed its energy's slope by enough to move the volumes of elemental H, Mn and Fe by 4 to 5%, and its forces on Zr were noisy by up to 0.08 eV/Å. Two elements that it doesn't take here converged in it to energies that seem too low by over 0.1 eV per atom, and a compound could do the same.", "caveats": ["In our tests this functional took one or more elements, which it isn't run on, to energies that seem too low by over 0.1 eV per atom. A compound could do the same."]}, "values": {"volume_Å3_per_atom": 17.02, "density_g_per_cm3": 7.61, "formation_energy_eV_per_atom": -0.402, "band_gap_eV": 0.0, "magnetic_order": "none"}, "structure": {"cell": {"a": 6.452, "c": 6.542}, "sites": [["Rh", "4f", 0.1589, 0.1589, 0], ["Ga", "4c", 0, 0.5, 0], ["Ga", "8j", 0.357, 0.357, 0.2481]], "relaxed_in": "OFR2", "starting_structure": "a calculated one from the Materials Project", "before_relaxation": {"space_group": "P4_2/mnm", "cell": {"a": 6.484, "c": 6.594}, "sites": [["Rh", "4f", 0.1601, 0.1601, 0], ["Ga", "4c", 0, 0.5, 0], ["Ga", "8j", 0.3571, 0.3571, 0.2493]]}}, "notes_on_the_results": {"notes": ["Relaxed RhGa₃: space group P4_2/mnm, 16 atoms in the primitive cell, 17.02 Å³ per atom, 7.61 g/cm³", "Neighbours: Rh has 8 Ga (4 at 2.43 and 4 at 2.55 Å) and 1 Rh at 2.90 Å. Ga1 has 2 Rh at 2.43 Å (180° apart) and 8 Ga (4 at 2.97 and 4 at 2.98 Å). Ga2 has 3 Rh (1 at 2.43 and 2 at 2.55 Å) and 5 Ga (1 at 2.61, 2 at 2.97 and 2 at 2.98 Å).", "Formation energy: −0.402 eV per atom, from fcc Rh (space group Fm-3m) and α-Ga (space group Cmce).", "Magnetism: no moments survive from a start with parallel spins.", "Band gap (OFR2): none, as the valence and conduction bands overlap, by at least 0.49 eV. The density of states at the Fermi level, averaged over about 0.1 eV, is 0.16 per eV per atom."]}, "run_times": {"this_calculation": ["VASP, OFR2 single point (16 atoms, 3×3×3 k-mesh, spin-polarised, light settings): 5.9 min on 4 vCPUs (AMD EPYC).", "VASP, OFR2 single point (16 atoms, 180 k-points): 5.1 min on 16 vCPUs (AMD EPYC).", "The learned potential PET-OMat, finite-difference Hessian to precondition DFT's relaxation, 2 runs (16 atoms): 9 to 10 s each on 4 vCPUs.", "VASP, OFR2 relaxation, 2 runs (16 atoms, 5 steps): 26 min (180 k-points) and 34 min (5×5×5 k-mesh) on 16 vCPUs (AMD EPYC).", "VASP, OFR2 single point with band energies (16 atoms, 180 k-points, bands at 254 k-points): 29 min on 16 vCPUs (AMD EPYC).", "Together these used 26 vCPU-hours."]}}